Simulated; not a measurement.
{"formula": "ZnInGaO4", "space_group": "R3m", "property": "point defect", "of": {"defect": "Fe on Ga's site"}, "method": {"name": "r²SCAN supercell at one k-point, searched from several starting structures in PBEsol, corrected for its size, and set against HSE06's band edges, with the energies of the states that are stable or nearly so from a larger supercell of 175 atoms", "program": "VASP 6.6.1, with our DFT code for the band edges and the permittivity, and pydefect 0.10.1 for the correction", "known_error": "Twenty-nine levels of Ti to Cu, nearly all in tetrahedral semiconductors, were 0.2 eV from measured ones on average, but both in gaps of over 3.5 eV were 0.8 too high; formation energies were 0.5 eV off for Schottky and Frenkel pairs, nearly all in halides, and a like calculation of neutral oxygen vacancies was 0.8 eV off; those tests had no larger supercell. This method failed a later check on 3d metals on a host atom's site, though it would have passed without the cases in Ge. It missed 8 of 35 measured levels, and we allowed at most a fifth. With each missed one put at a band edge, it was off by 19% of the gap on average, and a guess of mid-gap by 23%. That leaves out 10 more, which it hadn't been run for. Of the 19 in hosts other than Ge it missed 1, and was off by 10%, against that guess's 24%."}, "notes": ["Charges from +1 to −3 were calculated, in a supercell of 63 atoms whose images lie 9.9 Å apart. There, at one mean-value k-point, away from Γ, VASP relaxed 30 defect structures with PBEsol, and then, with r²SCAN, the best at each charge that the defect held. A relaxation stops, often at its first step in the second functional, once it is predicted to gain under 4 meV more in the first or 8 meV in the second, and that gain is counted. One that runs out of steps may have up to 50 meV left. The size correction (after Kumagai and Oba) uses a static permittivity of 9.4 to 13.0 by axis.", "Where Fe has a partly filled d or f shell, its levels are less sure, since r²SCAN misplaces such a shell.", "The remaining notes are on the crystal's structure and ground state.", "The gap of an oxide of Zn, Cd, In or tetravalent Sn in r²SCAN is often half the real one."], "caution": "Some of these results are doubtful; see the notes after them.", "values": {"host_band_gap_eV": 3.01, "stable_charges": [1, 0], "transition_levels": [{"charges": "+1/0", "above_valence_band_eV": 1.36, "below_conduction_band_eV": 1.64}], "formation_energy_with_fermi_level_at_valence_band_top_eV": {"+1": -1.27, "0": 0.09, "-1": 3.99}, "formation_energy_with_fermi_level_in_mid_gap_eV": 0.09, "growth_for_these_energies": {"favours_the_defect": "most", "chemical_potentials_from_elements_at_0_K_eV": {"Fe": -2.57, "Ga": -3.76}, "in_equilibrium_with": ["the phases into which the crystal would decompose, in its place", "solid ZnO from the Materials Project", "solid ZnGa₂O₄ from the Materials Project", "solid Fe₂O₃ from the Materials Project"]}, "unpaired_electrons": {"+1": 4, "0": 5}, "capture_of_a_carrier": {"charge_before": 1, "captures": "electron", "zero_phonon_line_eV": 1.64, "relaxation_energy_eV": 0.89, "mean_phonon_energy_meV": 79, "huang_rhys_factor": 11.2, "classical_barrier_to_nonradiative_capture_eV": 0.16, "emission_peak_if_radiative_eV": 0.76, "emission_width_at_300_K_eV": 0.65}}, "structure": {"cell": {"a": 3.311, "c": 25.764}, "sites": [["Zn", "3a", 0, 0, 0], ["In", "3a", 0, 0, 0.2157], ["Ga", "3a", 0, 0, 0.4316], ["O", "3a", 0, 0, 0.0977], ["O", "3a", 0, 0, 0.3553], ["O", "3a", 0, 0, 0.5074], ["O", "3a", 0, 0, 0.9235]], "relaxed_in": "r²SCAN", "starting_structure": "a calculated one from the Materials Project"}, "ground_state": {"method": "r²SCAN", "program": "our DFT code", "energy_above_hull_meV_per_atom": 22, "magnetic_order": "none"}, "notes_on_the_results": {"notes": ["Aligned by the mean electrostatic potential, HSE06's valence-band top lies 0.96 eV below r²SCAN's, and its conduction-band bottom 0.29 eV above r²SCAN's, whose gap is 1.76 eV with the supercell's settings. Unless it is said below, a deep level stays put while those edges move, so its depth changes by that edge's shift.", "With r²SCAN, VASP also relaxed the states that are stable or nearly so in a larger supercell, of 175 atoms whose images lie 12.8 Å apart, and corrected them likewise. That changed their energies by +0.01 eV at +1 and 0.00 eV at 0. The results include those changes, while the structures, the relaxation that follows a capture and any other state's energy are the first cell's. Counting from the valence-band top, the first cell alone gave (+1/0) at 1.38 eV.", "At a charge of 0, with five unpaired electrons and 85% of the atoms' spin on one Fe, it has 5 O at 1.92 to 2.01 Å, where Ga had 5 O at 1.91 to 1.97 Å. At a charge of +1, with four unpaired electrons and 86% of the atoms' spin on one Fe, it has 5 O at 1.85 to 1.88 Å, where Ga had 5 O at 1.91 to 1.97 Å.", "These energies put the crystal 22 meV per atom above its competing phases of other formulas, which is within the functional's error, so it is taken as level with them, which narrows the chemical potentials' range or fixes them.", "At a charge of +1 the defect can capture an electron from the conduction-band bottom, which frees 1.64 eV. The atoms then move, by 1.2 amu^½ Å in mass-weighted distance, and give 0.89 eV to phonons, so the emission peaks at 0.76 eV. Of that relaxation, 0.31 eV is the correction for the cell's size, mostly for the ions' polarisation beyond it. The motion and its forces are only those within the cell. By the forces that set off that motion, the phonons' mean energy is 79 meV, and so the Huang–Rhys factor is 11. That makes the band 0.62 eV wide at half its height in the cold, and 0.65 eV at 300 K. The two states' parabolas cross 0.16 eV up, which is the classical barrier to capture without light. Any error in HSE06's gap passes into these energies. Stiff modes rule the phonons' mean energy, so the Huang–Rhys factor is a lower bound. This isn't the light of a transition within Fe's own d or f shells, which wasn't calculated. In our tests in GaN, this method's emission peaks were 0.15 to 0.9 eV too low.", "O₂ is taken as no richer than at 1000 K and 1 bar, and all else is at 0 K. With the Fermi level less than 1.27 eV above the valence-band top its energy is below zero, so it would form until it had pushed the Fermi level back.", "At a charge of −1, where it isn't stable, the last carriers may be the band's own, which only so small a cell holds near the defect. Only the nearest neighbours are listed, so longer bonds may be left out. HSE06 often makes so wide a gap too narrow, by a few tenths of an eV or, in the widest, by over 2 eV, so levels may lie further from one edge or both than is given, and one just inside the true gap may be missed. The edges' error also passes into the formation energies of charged states, and of those with a shallow or localised carrier.", "The functionals r²SCAN and HSE06 agree that this defect can turn positive (a donor level), and that it is stable at a charge of +1 and 0. A level counts here however deep it is, and needn't dope the crystal. The one level that can be compared is (+1/0): r²SCAN and HSE06 put it 45% and 21% of the way up their gaps, and differ by 24% of the gap. These results aren't independent: the hybrid starts from r²SCAN's structures and spins and tries no other charge, and r²SCAN takes HSE06's band edges. The defect wasn't calculated in DD-RSH-CAM.", "Across a series of dopants on Ga's site in this crystal, r²SCAN and HSE06 agree on the trend of the levels that both give as values. Among 9 dopants, 36 pairs of those levels have the same charges and lie at least 5% of the gap apart in some functional, and both put 36 of these pairs in the same order. That leaves out any level that one of them doesn't settle, on which they may agree less. On whether a dopant can turn positive, negative, both or neither anywhere in the gap, they agree for 14 of the 14 whose stable charges both give. DD-RSH-CAM has too few of those levels to be compared."]}, "run_times": {"this_property": ["Our DFT code, r²SCAN single point (7 atoms, 121 k-points): 4 s on 4 vCPUs (AMD EPYC).", "Our DFT code, HSE06 single point with band energies (7 atoms, 121 k-points, bands at 3 k-points): 31 s on 16 vCPUs (AMD EPYC).", "Our DFT code, r²SCAN single point with band energies (7 atoms, 432 k-points, bands at 4 k-points): 5 s on 4 vCPUs (AMD EPYC).", "Our DFT code, r²SCAN DFPT Γ-point phonons, permittivity and Born charges with their ground state (7 atoms, 256 k-points, further k-points of its own for the field's response): 15 s on 16 vCPUs (AMD EPYC).", "pydefect, finite-size charge corrections, 34 runs: 1 to 3 s each on 4 vCPUs, summing to 69 s.", "Its runs, timed or not, include those on the perfect crystal, and any on an element, but not those behind its hull of competing phases."]}}